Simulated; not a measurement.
{"formula": "Na2LiY3Se6", "space_group": "C2/m", "property": "electric field gradients and quadrupole couplings", "method": {"name": "r²SCAN+rVV10", "program": "dft", "known_error": "In our tests on 74 crystals, 83 quadrupole couplings of various elements lay typically 10% from the measured ones, and within 25% four times in five, though small ones can be far off."}, "notes": ["The gradients are for atoms at rest. Vzz is the tensor's principal value of largest size. A coupling is the size of eQVzz/h, for the isotope's tabulated quadrupole moment Q (Stone, IAEA, INDC(NDS)-0833, 2021). A site's number counts its element's sites in the structure's order.", "The remaining notes are on the crystal's structure and ground state.", "The gap in r²SCAN+rVV10 is typically 20 to 30% too narrow, by our tests."], "caution": "Some of these results are doubtful; see the notes after them.", "values": {"sites": {"Na": {"Vzz_1e21_V_per_m2": -0.013, "asymmetry": 0.61, "Vzz_axis": "at 50° to its shortest bond (to Se)", "isotope": "23Na", "quadrupole_coupling_size_MHz": 0.033, "highest_NQR_line_MHz": 0.017}, "Li": {"Vzz_1e21_V_per_m2": 0.0}, "Y1": {"Vzz_1e21_V_per_m2": 1.67, "asymmetry": 0.0}, "Y2": {"Vzz_1e21_V_per_m2": 0.85, "asymmetry": 0.96}, "Se1": {"Vzz_1e21_V_per_m2": 1.67, "asymmetry": 0.64}, "Se2": {"Vzz_1e21_V_per_m2": 1.64, "asymmetry": 0.32}}}, "structure": {"cell": {"a": 7.092, "b": 12.287, "c": 7.132, "beta": 109.36}, "sites": [["Na", "4g", 0, 0.3337, 0], ["Li", "2a", 0, 0, 0], ["Y", "2d", 0, 0.5, 0.5], ["Y", "4h", 0, 0.1672, 0.5], ["Se", "4i", 0.2419, 0, 0.7395], ["Se", "8j", 0.2487, 0.3355, 0.7394]], "relaxed_in": "r²SCAN+rVV10", "starting_structure": "a calculated one from the Alexandria database"}, "ground_state": {"method": "r²SCAN+rVV10", "program": "dft", "energy_above_hull_meV_per_atom": 7, "magnetic_order": "none"}, "notes_on_the_results": {"notes": ["At Li, Vzz is under 0.005 in size, and is counted as zero.", "Where the asymmetry is near 1, Vzz's sign and axis say little."]}, "run_times": {"this_property": ["r²SCAN+rVV10 single point with electric field gradients (12 atoms, 135 k-points): 12 s on 16 vCPUs (Intel Xeon)."]}}